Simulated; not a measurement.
{"formula": "Y2Rh3In", "space_group": "P-3m1", "property": "plasma frequency and Fermi velocity", "method": {"name": "r²SCAN", "program": "The DFT code and BoltzTraP2 26.3.1", "known_error": "In our tests on 28 metals, its plasma frequencies missed the measured ones by 13% in the median and were mostly too high, most of all in the magnets Fe and FeSn, at 1.7 and 2.6 times the measured."}, "notes": ["BoltzTraP2 interpolated the bands from 1791 irreducible k-points. The sums over the Fermi surface are at 300 K, without spin–orbit coupling. The plasma frequency is Drude's, unscreened. All electrons are taken to have one mean free path λ, which isn't calculated. Correlations that make electrons heavier are left out."], "values": {"plasma_frequency_eV": 2.94, "rms_fermi_velocity_1e5_m_per_s": 4.38, "resistivity_times_mean_free_path_1e-16_ohm_m2": 27.5, "lowest_plasma_frequency_eV": 2.86, "highest_plasma_frequency_eV": 2.98, "resistivity_times_mean_free_path_along_best_axis_1e-16_ohm_m2": 26.7, "resistivity_times_mean_free_path_along_worst_axis_1e-16_ohm_m2": 29.2}, "structure": {"cell": {"a": 4.728, "c": 11.545}, "sites": [["Y", "1a", 0, 0, 0], ["Y", "1b", 0, 0, 0.5], ["Y", "2d", "1/3", "2/3", 0.1788], ["Rh", "2c", 0, 0, 0.2527], ["Rh", "2d", "1/3", "2/3", 0.4208], ["Rh", "2d", "1/3", "2/3", 0.9141], ["In", "2d", "1/3", "2/3", 0.6646]], "relaxed_in": "r²SCAN", "starting_structure": "a calculated one from the Alexandria database"}, "ground_state": {"method": "r²SCAN", "program": "dft", "energy_above_hull_meV_per_atom": 14, "magnetic_order": "none"}, "notes_on_the_results": {"notes": ["The plasma frequency is 2.98 eV in the ab plane and 2.86 along c, with a root mean square of 2.94. On their own k-mesh, these sums have 0.32 states per eV and atom at the Fermi level.", "The resistivity times λ is 26.7 × 10⁻¹⁶ Ω m² in the ab plane and 29.2 along c, with a harmonic mean of 27.5."]}, "run_times": {"this_property": ["r²SCAN single point with band energies, 4 runs (12 atoms, 243 k-points): from 18 s (bands at 119 k-points) to 3.2 min (bands at 846 k-points) on 4 vCPUs, summing to 4.7 min.", "r²SCAN single point with band energies, 4 runs (12 atoms, 243 k-points): from 13 s (bands at 320 k-points) to 52 s (bands at 895 k-points) on 16 vCPUs (AMD EPYC), summing to 94 s.", "r²SCAN single point with band energies, 2 runs (12 atoms, 243 k-points): 3 s (bands at 320 k-points) and 4 s (bands at 896 k-points) on one H100 GPU.", "BoltzTraP2, band interpolation and Boltzmann transport, 5 runs (12 atoms, 5 bands): from 3 s (119 irreducible k-points) to 18 s (1,791 irreducible k-points) on 4 vCPUs (Intel Xeon), summing to 35 s.", "Together these used 46 vCPU-minutes and 7 s of an H100."]}}